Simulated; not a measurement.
{"formula": "Pb3SnBr6Cl2", "space_group": "C2/m", "property": "effective masses", "method": {"name": "r²SCAN+rVV10 without spin–orbit coupling or phonons, as the bare bands' conductivity masses, averaged over each edge's carriers at 300 K", "program": "The DFT code and BoltzTraP2 26.3.1", "known_error": "Without spin–orbit coupling, masses in compounds of Tl, Pb, Bi, Po or At can be far off, and in our tests on two lead chalcogenides were about four times the measured ones or more."}, "notes": ["A carrier's mass is the harmonic mean over directions.", "The distance to the next band is the least at one k-point, among the states within 0.1 eV of the edge.", "Spin–orbit coupling on its heavy atoms can change the masses markedly.", "Coordinates of k are in the reciprocal axes of the conventional cell.", "The remaining notes are on the crystal's structure and ground state.", "Without spin–orbit coupling, the gap in r²SCAN+rVV10 of a halide of Tl or Pb is typically about 10% too narrow.", "With spin–orbit coupling a gap in r²SCAN+rVV10 is usually too narrow, so it needn't be nearer the real one than the gap without."], "structure": {"cell": {"a": 14.721, "b": 8.697, "c": 6.464, "beta": 93.2}, "sites": [["Pb", "2a", 0, 0, 0], ["Pb", "4f", 0.25, 0.25, 0.5], ["Sn", "2d", 0, 0.5, 0.5], ["Br", "4i", 0.3403, 0, 0.7642], ["Br", "8j", 0.0867, 0.2545, 0.7622], ["Cl", "4i", 0.168, 0, 0.2567]], "relaxed_in": "r²SCAN+rVV10", "starting_structure": "a calculated one from the Alexandria database"}, "values": {"electron_mass_mₑ": 0.48, "electron_masses_by_direction_mₑ": {"along b": 0.32, "at 30° from c": 0.52, "at 9° from [101]": 0.86}, "electron_density_of_states_mass_mₑ": 0.49, "effective_density_of_conduction_states_at_300_K_per_cm3": 8.6e+18, "conduction_bottom_at": "Γ", "distance_to_the_next_conduction_band_eV": 0.12, "hole_mass_mₑ": 1.2, "hole_masses_by_direction_mₑ": {"along b": 0.91, "at 31° from [101]": 0.99, "at 12° from [10−1]": 2.2}, "hole_density_of_states_mass_mₑ": 1.3, "effective_density_of_valence_states_at_300_K_per_cm3": 3.8e+19, "valence_top_at": "zone-boundary point k = (1, 0, 0)", "distance_to_the_next_valence_band_eV": 0.75}, "ground_state": {"method": "r²SCAN+rVV10", "program": "dft", "energy_above_hull_meV_per_atom": 72, "magnetic_order": "none"}, "run_times": {"this_property": ["r²SCAN+rVV10 single point with band energies, 6 runs (12 atoms, 24 k-points): from 6 s (bands at 44 k-points) to 30 s (bands at 260 k-points) on 16 vCPUs (Intel Xeon), summing to 1.8 min.", "BoltzTraP2, band interpolation and Boltzmann transport (12 atoms, 4 bands, 626 irreducible k-points): 18 s on 4 vCPUs (Intel Xeon).", "Together these used 30 vCPU-minutes."]}}